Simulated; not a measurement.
{"formula": "Co2TiSn", "space_group": "P6_3/mmc", "property": "Mössbauer parameters", "of": {"nucleus": "119Sn"}, "method": {"name": "r²SCAN", "program": "dft", "known_error": "In our tests its isomer shifts missed 27 measured ones by 0.12 mm/s on average, and its splittings were typically a quarter off, and too large for tin(II)."}, "notes": ["The parameters are for atoms at rest. Velocities are for the γ ray of 23.87 keV. The splitting has the sign of eQVzz, for the excited level's tabulated quadrupole moment Q of −132 mb (Stone, IAEA, INDC(NDS)-0833, 2021).", "The hyperfine field rests on the calculated magnetic order, leaves out its orbital and dipolar parts, and isn't given as a value. At Sb in Pd₂MnSb it was 15% too large (Phys. Rev. C 13, OSTI 7362589).", "The isomer shift is against CaSnO₃ or SnO₂, from the density at the nucleus by a straight line that is fitted to the measured shifts of 27 sites. How well it ranks similar crystals hasn't been tested.", "Spin–orbit coupling is left out, which can move the gradients at and beside Sn. In our tests it moved some heavy elements' by next to nothing, and Bi's in Bi₂Se₃ by over half.", "The gradients are those of the magnetic state, whose order, uneven filling of the orbitals or slight distortion can give a site a gradient or an asymmetry that the structure's symmetry forbids.", "The remaining notes are on the crystal's structure and ground state.", "r²SCAN puts the magnetic metals Cr, Fe and Co too low in energy beside many of their compounds, so one that has been made can seem unstable, most of all where that element is among its competing phases.", "r²SCAN can give a metal moments that are too large, or that the real one lacks, and can choose the wrong order."], "structure": {"cell": {"a": 4.224, "c": 7.495}, "sites": [["Co", "4f", "1/3", "2/3", 0.5991], ["Ti", "2a", 0, 0, 0], ["Sn", "2c", "1/3", "2/3", 0.25]], "relaxed_in": "r²SCAN", "starting_structure": "a calculated one from the Open Quantum Materials Database"}, "values": {"sites": {"Sn": {"isomer_shift_mm_per_s": 1.2, "quadrupole_splitting_mm_per_s": 0.21, "Vzz_1e21_V_per_m2": -2.59, "asymmetry": 0, "Vzz_axis": "along c (towards a neighbouring Co)", "contact_hyperfine_field_T": null}}}, "ground_state": {"method": "r²SCAN", "program": "dft", "energy_above_hull_meV_per_atom": 128, "magnetic_order": "ferromagnetic"}, "notes_on_the_results": {"notes": ["At Sn the calculation gives a contact hyperfine field of +21.4 T, counted as positive along the crystal's net spin moment.", "By Löwdin's projections, Sn's valence shell holds 1.37 s and 3.39 p electrons, of which the p orbital along the axis of Vzz holds 1.12 electrons, and the two across it 1.13 each on average. These counts move charge from anions to cations, so they compare only between sites with like neighbours, and to about 0.03 electron. In our tests an imbalance of under 0.2 electron followed the gradient poorly. In a few test crystals an s electron was worth about +3.6 mm/s of shift, and a p electron −0.4.", "The remaining notes are on the crystal's structure and ground state.", "The crystal lies 128 meV per atom above another structure of this formula, a measured one (COD 1525529) in space group Fm-3m."]}, "run_times": {"this_property": ["r²SCAN single point with electric field gradients, 2 runs (8 atoms, spin-polarised): 29 s (2,025 k-points) and 53 s (3,971 k-points) on 16 vCPUs (Intel Xeon).", "r²SCAN single point (8 atoms, 1,008 k-points, spin-polarised): 59 s on 4 vCPUs (Intel Xeon).", "Together these used 26 vCPU-minutes."]}}